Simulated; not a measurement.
{"formula": "Sr3Fe2TeO9", "space_group": "P-3m1", "property": "refractive index and optical absorption", "method": {"name": "r²SCAN+U by independent particles, moved to HSE06's gap, without excitons, local fields, phonons or spin–orbit coupling", "program": "dft", "known_error": "We have no test on magnets, and in our tests on 54 other crystals with direct gaps over 1.2 eV, it missed the refractive index measured below the gap by 3% on average."}, "notes": ["In a magnet one shift for all transitions is crude, and those within an ion's own shell, which colour many such crystals, are missing. If p, d or f levels of Te form a band edge, spin–orbit coupling mixes them, which can brighten a weak or forbidden transition, though not one that parity forbids, and can shrink the spread between polarisations.", "The onsets share the error of HSE06's gap. In our tests on 44 magnetic insulators of 3d metals, HSE06 missed the measured gap, mostly an edge of absorption, by 0.7 eV on average, and was usually too wide.", "The remaining notes are on the crystal's structure and ground state.", "In our tests on oxides, the gap in r²SCAN with a U missed measured ones by 0.5 eV on average, and was about as often too wide as too narrow.", "r²SCAN+U can choose the wrong magnetic order, or give one to a crystal that really has none."], "structure": {"cell": {"a": 5.584, "c": 6.874}, "sites": [["Sr", "1a", 0, 0, 0], ["Sr", "2d", "1/3", "2/3", 0.3217], ["Fe", "2d", "1/3", "2/3", 0.8499], ["Te", "1b", 0, 0, 0.5], ["O", "3e", 0.5, 0, 0], ["O", "6i", 0.1622, 0.8378, 0.6605]], "relaxed_in": "r²SCAN+U (U = 2.5 eV on Fe)", "starting_structure": "a calculated one from the Materials Project"}, "values": {"refractive_index_at_long_wavelengths": 2.04, "electronic_permittivity": 4.17, "refractive_index_at_589_nm": 2.11, "refractive_index_at_589_nm_by_polarisation": {"across c": 2.11, "along c": 2.09}, "birefringence_at_long_wavelengths": 0.015, "birefringence_at_589_nm": 0.02, "abbe_number": 22, "onset_of_direct_absorption_at_1_per_μm_eV": 4.18, "onset_above_band_gap_eV": 0.15, "onset_of_direct_absorption_at_10_per_μm_eV": 4.32, "direct_absorption_at_589_nm_per_μm": 0, "efficiency_of_an_ideal_solar_cell_0.5_μm_thick_by_direct_absorption_percent": 0.0}, "ground_state": {"method": "r²SCAN+U", "program": "dft", "energy_above_hull_meV_per_atom": 0, "magnetic_order": "antiferromagnetic"}, "notes_on_the_results": {"notes": ["Every transition is moved up by 1.07 eV, which makes the least direct gap 4.11 eV, as in HSE06. The band gap in HSE06 is 4.03 eV, and without phonons nothing is absorbed between the two.", "The transition across r²SCAN+U's least direct gap, at A, is forbidden or nearly so: its Kane energy 2|p|²/m is under 0.01 eV. The first transition at that point whose mean Kane energy is 1 eV or more lies 0.30 eV higher.", "Some polarisation reaches 1 per μm at 4.17 eV, and at 4.34 eV all of them do, a spread of 0.17 eV. By axis, it is first reached at 4.17 eV across c and 4.34 eV along c.", "Up to 11 eV, the mean ε₂, smoothed, has peaks of 5.2 at 5.1 eV, 6.6 at 5.6 eV and 5.4 at 9.8 eV."]}, "run_times": {"this_property": ["HSE06 single point with band energies (15 atoms, 36 k-points, bands at 3 k-points, spin-polarised): 66 s on 16 vCPUs (AMD EPYC).", "r²SCAN+U single point with independent-particle optics, 2 runs (15 atoms, 288 k-points, spin-polarised): 45 s (1 k-point for the optics, 49 empty bands) and 8.9 min (67 empty bands) on 16 vCPUs (AMD EPYC).", "Together these used 2.9 vCPU-hours."]}}